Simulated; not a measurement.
{"formula": "Eu2HoTaO6", "space_group": "P2_1/c", "property": "altermagnetism and spin splitting", "method": {"name": "r²SCAN", "program": "our DFT code", "known_error": "Its classing of a given order agreed with a second analysis for all 137 antiferromagnets in our tests, so it is as sure as the calculated order and structure."}, "notes": ["The class leaves out the moments of the 4f electrons that are held in the core, and so holds only while those have no order of their own.", "The remaining notes are on the crystal's structure and ground state.", "Ho is calculated as trivalent, with its 4f electrons held in the core, so their moment and levels are left out. Its PAW file is pslibrary's, regenerated with an added f projector that was set by agreement with VASP.", "r²SCAN can make the volume of a compound of divalent Eu 5% too small.", "r²SCAN puts europium's filled 4f states too high, so the real gap may be much wider than r²SCAN's.", "r²SCAN can choose the wrong magnetic order, or give one to a crystal that really has none."], "caution": "The crystal's structure or ground state is in some doubt; see the notes after the results.", "structure": {"cell": {"a": 5.75, "b": 5.871, "c": 9.983, "beta": 124.93}, "sites": [["Eu", "4e", 0.2621, 0.0456, 0.7497], ["Ho", "2a", 0, 0, 0], ["Ta", "2d", 0.5, 0, 0.5], ["O", "4e", 0.1738, 0.0275, 0.2649], ["O", "4e", 0.2694, 0.6962, 0.0464], ["O", "4e", 0.3582, 0.2233, 0.0509]], "relaxed_in": "r²SCAN", "starting_structure": "a calculated one from the Materials Project"}, "values": {"is_altermagnet_without_the_4f_moments_of_Ho": false, "largest_spin_moment_within_a_sphere_without_the_4f_moments_of_Ho_μB": 6.68, "best_other_order_less_best_altermagnet_meV_per_magnetic_atom": -3.0}, "ground_state": {"method": "r²SCAN", "program": "our DFT code", "energy_above_hull_meV_per_atom": 0, "magnetic_order_without_the_4f_moments_of_Ho": "antiferromagnetic"}, "notes_on_the_results": {"notes": ["In the calculated order, spins are opposed in all of the Eu–Eu pairs at 4.01 Å and in all at 4.13 Å. The real crystal's pattern can be another.", "It isn't an altermagnet, since an inversion takes one spin's atoms to the other's, which makes the two spins' bands the same at every k-point. Of the orders that were searched, the best altermagnet lies 3 meV per Eu higher. That compares the best order of each sort on the structure and k-points of the search's rougher runs, and so leaves out what each gains by relaxing.", "The remaining notes are on the crystal's structure and ground state.", "Learned potentials relaxed some other structures of this formula and put them higher, and DFT didn't calculate them, so one may still be lower.", "Going by its formulas, the lowest mixture of competing phases holds more trivalent Eu than the crystal does. r²SCAN binds that ion too weakly, and so puts the crystal too low against that mixture.", "A further run in VASP shows that spin–orbit coupling may open, close or invert a gap in the ground state."]}}